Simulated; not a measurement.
{"title": "The resistivity that dilute Cl adds to Pt2Al3", "method": "Plane-wave PAW DFT in our DFT code, at 570 eV with a Fermi–Dirac smearing of 0.1 eV. In a small cell of 90 sites, r²SCAN relaxed each defect from one or more shaken starts with no symmetry, and the lowest end was searched for lower electronic and magnetic states in each functional but LAK, which is run without spin, and only where r²SCAN finds no moment. A moment that gains under 0.01 eV is dropped. That form, and up to two within 0.2 eV of it, were then relaxed with their symmetry held in a large cell of 180 sites at the crystal's own lattice, which chose between them. The resistivity is that of a lone defect in the infinite metal, to all orders in the large cell's self-consistent potential (on 3×3×3 k-points), and is averaged over its equivalent sites and orientations. One at.% is one defect for each 100 of the crystal's atoms. PBEsol, RPBE and LAK take the same structure, scaled to their own volume of the crystal. It's the cold, dilute limit, with no phonons, clusters or Kondo effect, and with no spin–orbit coupling unless that is named.", "our tests": "In our r²SCAN tests on about ten symmetric defects in six good metals, a denser mesh or a smearing of 0.04 eV changed the resistivity by at most 2%, and a cell of half the size by at most 4% (or 5% for one very weak scatterer). On 28 impurities' places, about twice as many fresh starts of the same kinds found nothing lower by more than about 0.01 eV, but other kinds of start often did. The functionals' spread is no bound on the error. Every guest between the sites also had a separate search, which began with it in a host atom's place. That found a lower form for about one in twelve, all in compounds, and their records give that form or tell of it. About half of all the guests between the sites also had a wider search in VASP, which led to a form lower than ours for about 4% of them, so some of the rest probably have one too. Where H, B, C, N, O, F, P, S, Cl or Ar stands for a host atom, it was also searched from farther off that site. That found a lower form or pair at about one site in five, as their records say. Other guests had that search only in a few roomy hosts. About 600 of the searched sites also had a wider search in VASP, which led to a still lower form or pair at about 4% of them, so some of the rest probably have one too.", "lab check": "This method passed its lab check on elemental metals. The main method differed from the measured residual resistivities of 67 solutes and vacancies, in 12 elemental metals, by 30% on average, where our limit for passing is 35%. The 6 vacancies were off by a factor of 1.6 on average (5 too high), and the 12 solutes in cobalt by a factor of 1.6 on average (11 too low). The worst was a magnetic solute, too low by a factor of 4.9 in r²SCAN, but within a quarter in three other functionals. The main method differed from 6 less certain values, among them Ru's only two, by a factor of 2.3 on average. We found no measurement for Rh, Ir or a compound.", "host": {"formula": "Pt2Al3", "structure": "space group P-3m1", "space group": "P-3m1 (164)", "a, b and c in r²SCAN, Å": [4.211, 4.211, 5.194]}, "defects": [{"defect": "Cl begun between the sites, with a host atom displaced", "the added resistivity in the dilute limit, in µΩ·cm per at.%, as a mean over directions": {"r²SCAN": 43.0, "PBEsol": 41.9, "RPBE": 40.9, "LAK": 43.7}, "the methods' range, as % of their mean": 7, "that resistivity along each axis, in r²SCAN": {"a": 33.0, "c": 63.0}, "that resistivity from the small cell, in r²SCAN": {"relaxed": 42.5, "relaxed, with spin–orbit coupling": 49.7}, "the relaxed defect, in r²SCAN": {"nearest atoms' distances from it, Å (and those of their sites in the perfect crystal)": ["1 Al at 2.18 (1.90)", "1 Al at 2.30 (1.89)"], "largest move of a host atom, Å": 3.08, "swelling of the crystal at a fixed number of sites, Å³, from the stress": 15.4, "Bader charge, e": -1.07, "host atoms' median Bader charges, e": {"Pt": -3.21}}, "search": {"starts": 8, "of which ended in this form": 1, "next lowest ends, in r²SCAN": [{"eV higher, in the small cell": 0.93, "nearest atoms": {"Al": 7, "Pt": 3}, "shortest distance, Å": 2.4}, {"eV higher, in the small cell": 0.97, "nearest atoms": {"Al": 2, "Pt": 2}, "shortest distance, Å": 2.27}]}, "doubts": ["Some of these results are doubtful; see the notes after them."], "notes_on_the_results": {"doubts": ["A host atom has moved 3.08 Å from its site, so the name says only how the defect began, and the method is less reliable for it.", "Spin–orbit coupling, which these values lack, raises the small cell's by 17%."]}}, {"defect": "Cl bound to a vacancy on the Al site 1a", "the added resistivity in the dilute limit, in µΩ·cm per at.%, as a mean over directions": {"r²SCAN": 29.3, "PBEsol": 27.1, "RPBE": 27.9, "LAK": 31.0}, "the methods' range, as % of their mean": 14, "that resistivity along each axis, in r²SCAN": {"a": 23.2, "c": 41.6}, "that resistivity from the small cell, in r²SCAN": {"relaxed": 29.1, "with the host's atoms left on their sites": 28.9, "relaxed, with spin–orbit coupling": 34.5}, "the relaxed defect, in r²SCAN": {"nearest atoms' distances from it, Å (and those of their sites in the perfect crystal)": ["3 Pt at 2.57 (2.43)", "3 Al at 2.71 (2.60)", "3 Pt at 3.09 (3.02)"], "largest move of a host atom, Å": 0.14, "distance from the site's middle, Å": 0.92, "swelling of the crystal at a fixed number of sites, Å³, from the stress": 8.1, "Bader charge, e": -0.58, "host atoms' median Bader charges, e": {"Pt": -3.2}}, "search": {"starts": 2, "of which ended in this form": 2}, "doubts": ["Some of these results are doubtful; see the notes after them."], "notes_on_the_results": {"doubts": ["Spin–orbit coupling, which these values lack, raises the small cell's by 19%."]}}, {"defect": "Cl bound to a vacancy on the Al site 2d", "the added resistivity in the dilute limit, in µΩ·cm per at.%, as a mean over directions": {"r²SCAN": 34.3, "PBEsol": 32.7, "RPBE": 33.4, "LAK": 35.3}, "the methods' range, as % of their mean": 8, "that resistivity along each axis, in r²SCAN": {"a": 25.9, "c": 51.1}, "that resistivity from the small cell, in r²SCAN": {"relaxed": 34.6, "with the host's atoms left on their sites": 34.4, "relaxed, with spin–orbit coupling": 39.7}, "the relaxed defect, in r²SCAN": {"nearest atoms' distances from it, Å (and those of their sites in the perfect crystal)": ["1 Al at 2.33 (2.04)", "1 Pt at 2.36 (2.06)", "1 Pt at 2.62 (2.41)", "1 Al at 2.77 (2.66)"], "largest move of a host atom, Å": 0.35, "distance from the site's middle, Å": 1.03, "swelling of the crystal at a fixed number of sites, Å³, from the stress": 10.5, "Bader charge, e": -0.7, "host atoms' median Bader charges, e": {"Pt": -3.2}}, "search": {"starts": 2, "of which ended in this form": 2}}, {"defect": "Cl bound to a vacancy on the Pt site", "the added resistivity in the dilute limit, in µΩ·cm per at.%, as a mean over directions": {"r²SCAN": 35.0, "PBEsol": 34.3, "RPBE": 33.6, "LAK": 35.4}, "the methods' range, as % of their mean": 5, "that resistivity along each axis, in r²SCAN": {"a": 27.5, "c": 49.9}, "that resistivity from the small cell, in r²SCAN": {"relaxed": 35.3, "with the host's atoms left on their sites": 37.1, "relaxed, with spin–orbit coupling": 40.0}, "the relaxed defect, in r²SCAN": {"nearest atoms' distances from it, Å (and those of their sites in the perfect crystal)": ["1 Al at 2.15 (1.79)"], "largest move of a host atom, Å": 0.36, "distance from the site's middle, Å": 0.7, "swelling of the crystal at a fixed number of sites, Å³, from the stress": 10.5, "Bader charge, e": -1.07, "host atoms' median Bader charges, e": {"Pt": -3.21}}, "search": {"starts": 2, "of which ended in this form": 2}}], "where it sits": {"about": "Each place's energy over the lowest one's, in eV, with any host atom that it replaces returned to the crystal. Vibrations are left out, and this doesn't say how much dissolves. The energies depend on the host's chemical potentials, and are given at the two outer bounds, where one of its own point defects costs nothing. A compound that forms a second phase first can stop an eV or more short of either. A functional is left out if those defects lack it, or if in it they would form by themselves. A place that is lowest at both bounds is lowest at any composition, and otherwise these don't settle it.", "at the bound that is rich in Pt": {"begun between the sites, with a host atom displaced": {"r²SCAN": 0.37, "PBEsol": 0.07, "RPBE": 0.36}, "bound to a vacancy on the Al site 1a": {"r²SCAN": 0.36, "PBEsol": 0.3, "RPBE": 0.31}, "bound to a vacancy on the Al site 2d": {"r²SCAN": 0.0, "PBEsol": 0.0, "RPBE": 0.0}, "bound to a vacancy on the Pt site": {"r²SCAN": 0.56, "PBEsol": 0.27, "RPBE": 0.56}}, "at the bound that is rich in Al": {"begun between the sites, with a host atom displaced": {"r²SCAN": 2.4, "PBEsol": 2.05, "RPBE": 2.15}, "bound to a vacancy on the Al site 1a": {"r²SCAN": 4.13, "PBEsol": 3.79, "RPBE": 3.66}, "bound to a vacancy on the Al site 2d": {"r²SCAN": 3.77, "PBEsol": 3.49, "RPBE": 3.35}, "bound to a vacancy on the Pt site": {"r²SCAN": 0.0, "PBEsol": 0.0, "RPBE": 0.0}}, "halfway between those": {"begun between the sites, with a host atom displaced": {"r²SCAN": 1.1, "PBEsol": 0.92, "RPBE": 0.98}, "bound to a vacancy on the Al site 1a": {"r²SCAN": 1.96, "PBEsol": 1.91, "RPBE": 1.71}, "bound to a vacancy on the Al site 2d": {"r²SCAN": 1.61, "PBEsol": 1.61, "RPBE": 1.4}, "bound to a vacancy on the Pt site": {"r²SCAN": 0.0, "PBEsol": 0.0, "RPBE": 0.0}}}, "series": ["The resistivity of Cl between the sites in conductors for wiring", "The resistivity of foreign atoms between the sites of Pt2Al3", "The resistivity of Cl in place of an atom in conductors for wiring", "The resistivity of foreign atoms on the Al site 1a of Pt2Al3", "The resistivity of foreign atoms on the Al site 2d of Pt2Al3", "The resistivity of foreign atoms on the Pt site of Pt2Al3"], "structures, in r²SCAN": {"crystal": {"primitive vectors, Å": [[4.2111, 0.0, 0.0], [-2.1056, 3.6469, 0.0], [0.0, 0.0, 5.194]], "atoms, Å": ["Al 0 0 0", "Al 0 2.4313 3.3609", "Al 2.1056 1.2156 1.8331", "Pt 0 2.4313 0.8637", "Pt 2.1056 1.2156 4.3303"], "supercell, in primitive vectors": [[4, 2, -1], [-2, -4, -1], [-2, 2, -1]]}, "Cl begun between the sites, with a host atom displaced": {"place in the crystal, Å": [-0.489, 2.149, 1.549], "nearest atoms, from there": ["Cl 0 0 0", "Al 0.477 0.275 2.108", "Al -1.964 -1.134 0.371", "Al -1.643 1.483 -1.82", "Al 0.463 -2.164 -1.82", "Al 0.494 2.934 0.269", "Al 2.788 -1.039 0.269", "Pt -1.694 -0.978 -2.499", "Pt 2.663 1.538 1.105", "Al 2.516 1.453 -1.639", "Al 0.481 0.278 -3.325", "Pt -1.66 -0.958 2.851", "Pt 2.601 -0.954 -2.405", "Pt 0.474 2.73 -2.405", "Pt -1.611 -3.353 -0.698", "Pt -3.71 0.282 -0.698", "Pt 0.502 2.719 2.755", "Pt 2.606 -0.925 2.755", "Al -1.596 -3.417 1.832", "Al -3.757 0.326 1.832", "Pt -1.613 3.88 -0.688", "Pt 2.553 -3.337 -0.688", "Al 0.479 -2.158 3.654", "Al -1.63 1.494 3.654", "Al -3.719 2.701 0.274", "Al 0.479 -4.571 0.274"]}, "Cl bound to a vacancy on the Al site 1a": {"place in the crystal, Å": [0.0, 0.0, 0.0], "nearest atoms, from there": ["Cl 0 0 0.92", "Pt 0 -2.515 -0.884", "Pt -2.178 1.257 -0.884", "Pt 2.178 1.257 -0.884", "Pt 2.225 -1.284 0.883", "Pt 0 2.569 0.883", "Pt -2.225 -1.284 0.883", "Al -2.083 -1.203 -1.82", "Al 2.083 -1.203 -1.82", "Al 0 2.405 -1.82", "Al 2.21 1.276 1.843", "Al 0 -2.552 1.843", "Al -2.21 1.276 1.843", "Al 0 -2.416 -3.364", "Al -2.092 1.208 -3.364", "Al 2.092 1.208 -3.364", "Al 2.134 -1.232 3.376", "Al 0 2.464 3.376", "Al -2.134 -1.232 3.376", "Al -2.115 3.665 -0.002", "Al 2.116 -3.664 -0.002", "Al 2.115 3.665 -0.002", "Al 4.232 -0.001 -0.002", "Al -2.116 -3.664 -0.002", "Al -4.232 -0.001 -0.002"]}, "Cl bound to a vacancy on the Al site 2d": {"place in the crystal, Å": [0.0, 2.431, 3.361], "nearest atoms, from there": ["Cl 0.484 0.678 -0.613", "Pt -2.166 -1.246 0.984", "Pt 0.003 0.01 2.706", "Pt -0.072 -0.155 -2.754", "Pt 2.229 -1.297 1.003", "Pt -0.021 2.627 1.059", "Al -2.109 -1.246 -1.514", "Al 0.009 -2.367 1.712", "Al 2.19 -1.309 -1.521", "Al -2.078 1.195 1.802", "Al 2.102 1.198 1.947", "Al 0.008 2.783 -1.498", "Al -2.118 1.216 -3.402", "Al -4.191 -0.002 -0.002", "Al 0 -2.502 -3.384", "Al -2.109 -3.642 0.002", "Al 4.21 0.002 0.002", "Al 2.11 -3.667 0.006", "Al 2.111 1.217 -3.477", "Al -2.156 3.685 0.02", "Al 2.16 3.711 0.022", "Al -2.104 -1.218 3.653", "Al 2.096 -1.23 3.662", "Al -0.009 2.429 3.688", "Pt 0.005 2.444 -4.213", "Pt 4.194 0.003 -2.499"]}, "Cl bound to a vacancy on the Pt site": {"place in the crystal, Å": [0.0, 2.431, 0.864], "nearest atoms, from there": ["Cl 0 0 0.703", "Al 0 0 -2.646", "Al -2.117 1.222 -1.119", "Al 2.117 1.222 -1.119", "Al 0 -2.444 -1.119", "Al 0 0 2.854", "Al 0 2.713 1.011", "Al 2.35 -1.357 1.011", "Al -2.35 -1.357 1.011", "Pt -2.133 -1.232 -1.74", "Pt 2.133 -1.232 -1.74", "Pt 0 2.463 -1.74", "Pt -2.096 3.606 -0.001", "Pt 2.075 -3.618 -0.001", "Pt 2.096 3.606 -0.001", "Pt 4.171 0.012 -0.001", "Pt -2.075 -3.618 -0.001", "Pt -4.171 0.012 -0.001", "Pt 0 2.45 3.479", "Pt 2.121 -1.225 3.479", "Pt -2.121 -1.225 3.479", "Al -2.105 -1.216 -4.226", "Al 2.105 -1.216 -4.226", "Al 0 2.431 -4.226"]}}, "run_times": ["r²SCAN relaxation of the perfect crystal in our DFT code (5 atoms): 20 s on 8 vCPUs (Intel Xeon).", "r²SCAN relaxations from several starts, without symmetry, in our DFT code, 4 runs (90 to 91 atoms): 747 to 1,816 s each on 16 vCPUs (AMD EPYC, AMD EPYC 9R45, Intel Xeon Platinum 8488C).", "r²SCAN search for lower electronic states in our DFT code, 4 runs (90 to 91 atoms): 493 to 729 s each on 16 vCPUs (AMD EPYC, AMD EPYC 9R45).", "PBEsol stresses of the perfect crystal, for its volume, in our DFT code (5 atoms): 37 s on 8 vCPUs (AMD EPYC).", "PBEsol search for lower electronic states in our DFT code, 4 runs (90 to 91 atoms): 250 to 487 s each on 16 vCPUs (AMD EPYC, AMD EPYC 9755, Intel Xeon, Intel Xeon 6975P-C).", "RPBE stresses of the perfect crystal, for its volume, in our DFT code (5 atoms): 38 s on 8 vCPUs (AMD EPYC).", "RPBE search for lower electronic states in our DFT code, 4 runs (90 to 91 atoms): 451 to 1,191 s each on 16 vCPUs (AMD EPYC 9755, Intel Xeon).", "r²SCAN relaxation in our DFT code, 4 runs (180 to 181 atoms): 279 to 1,433 s each on 16 vCPUs (AMD EPYC, AMD EPYC 9755, Intel Xeon 6975P-C, Intel Xeon Platinum 8488C).", "r²SCAN residual resistivity in our DFT code, 11 runs (90 to 181 atoms): 101 to 1,141 s each on 16 vCPUs (AMD EPYC, Intel Xeon, Intel Xeon 6975P-C).", "PBEsol residual resistivity in our DFT code, 3 runs (180 to 181 atoms): 322 to 353 s each on 16 vCPUs (AMD EPYC, Intel Xeon 6975P-C).", "RPBE residual resistivity in our DFT code, 3 runs (180 to 181 atoms): 209 to 551 s each on 16 vCPUs (AMD EPYC, AMD EPYC 9755).", "LAK stresses of the perfect crystal, for its volume, in our DFT code (5 atoms): 61 s on 8 vCPUs (AMD EPYC).", "LAK residual resistivity in our DFT code, 3 runs (180 to 181 atoms): 402 to 591 s each on 16 vCPUs (AMD EPYC, Intel Xeon).", "r²SCAN+SOC residual resistivity in our DFT code, in which at least one calculation stopped for want of memory, 3 runs: 117 to 499 s each on 16 vCPUs (AMD EPYC, Intel Xeon).", "r²SCAN+SOC residual resistivity in our DFT code, 3 runs (90 to 91 atoms): 742 to 2,073 s each on 32 vCPUs (AMD EPYC 9755, Intel Xeon).", "r²SCAN single point on the perfect supercell in our DFT code, 2 runs (90 to 180 atoms): 27 to 42 s each on 16 vCPUs (AMD EPYC).", "PBEsol single point on the perfect supercell in our DFT code (180 atoms): 39 s on 16 vCPUs (AMD EPYC).", "RPBE single point on the perfect supercell in our DFT code (180 atoms): 35 s on 16 vCPUs (AMD EPYC).", "r²SCAN stresses of the perfect crystal, for its volume, in our DFT code (5 atoms): 45 s on 8 vCPUs (AMD EPYC).", "PBEsol residual resistivity in our DFT code, in which at least one calculation stopped for want of memory: 394 s on 16 vCPUs (Intel Xeon 6975P-C).", "PBEsol residual resistivity in our DFT code (180 atoms): 24 s on one H100.", "RPBE residual resistivity in our DFT code, in which at least one calculation stopped for want of memory: 535 s on 16 vCPUs (Intel Xeon).", "RPBE residual resistivity in our DFT code (180 atoms): 23 s on one H100.", "LAK residual resistivity in our DFT code, in which at least one calculation stopped for want of memory: 600 s on 16 vCPUs (AMD EPYC).", "LAK residual resistivity in our DFT code (180 atoms): 30 s on one H100.", "r²SCAN+SOC residual resistivity in our DFT code (90 atoms): 950 s on 16 vCPUs (Intel Xeon 6975P-C)."]}